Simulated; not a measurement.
{"step": "NH3* → NH2* + H*", "covered_by": "F*, 12 in the cell, or 11.9 a nm²", "face": "Rh(111)", "about": "Part of a network of reactions for the thermal atomic layer deposition of Rh on itself. The slab was cut from the crystal at rev-vdW-DF2's lattice (a = 3.811 Å), and is 6.6 Å thick, with its lowest 50% of atoms held. In rev-vdW-DF2's tests of this slab with Cl, CO and an adatom, a finer k-mesh than the energies' moved an energy of adsorption by up to 0.01 eV (0.6%), a wider cell (where the site was the same) by 0.04 eV (2.1%), and more held layers by 0.06 eV (3.0%), where the percentages are of those energies' mean size. The clean slab has no moment in rev-vdW-DF2, but r²SCAN+rVV10 has a magnetic state that is 3 meV an atom lower, which isn't used.", "method": "Plane-wave PAW DFT in our DFT code. rev-vdW-DF2 made the structures and vibrations, from starts that learned potentials proposed, and r²SCAN+rVV10, optB88-vdW and RPBE are single points on those structures. optB88-vdW is close kin to rev-vdW-DF2, so their agreement shows little. RPBE has no dispersion, so it binds large fragments too weakly, to the slab and to each other. A star marks what is adsorbed. Energies are electronic, with no zero-point energy unless they say so. PET-MAD ran with D3 dispersion. The slab is Rh64, with its lowest 32 atoms held, in a cell of 1.01 nm² by 22.5 Å, with a dipole correction. Its k-mesh is 2×2 shifted for structures and 3×3 shifted for energies, which are extrapolated from a Gaussian smearing of 0.2 eV. Each energy had a search for lower electronic states. rev-vdW-DF2's also tested for a magnet, and the other methods have spin only where it found one. In a bond or a structure the slab's atoms are marked (s) and the layer's (l), and z is from the slab's highest atom under the layer alone. Atoms count as bonded within 1.22 times the sum of their covalent radii plus 0.1 Å, and hollows of different stacking aren't told apart. Wavenumbers are with the slab held still, so by the reduced mass the stretch of a bond to one of its atoms is too low, by up to about half where that atom is much the lighter. The layer is held still too, so the stretch of a heavy atom's bond to one of its light atoms can be several times too low. The layer's copies are spectators, and whatever the equation names is added to them. Every structure has that same count, which stay whole on the slab but are arranged anew, and its energy is taken against the layer alone, as its own search arranged it, which needn't be the lowest way. What is added can squeeze the spectators into the rest of a small cell, which can cost more than on a wide face at this coverage. Only a metal atom that is added, bare or in a complex, may bond to spectators, and not if one of its ligands is their like. Any other bond to one counts as another species, and so as another step. Whether such a layer would form, or last at a process's temperature, isn't tested here. Each reactant and product is at its lowest found, in a cell of its own with the whole layer.", "the_layer_alone_in_rev-vdW-DF2": {"copies_by_their_bonds": {"F to 2 Rh": 6, "F to 1 Rh": 4, "F to 3 Rh": 2}}, "search": "The learned potential PET-MAD began 18 scans and 40 guesses with the bonds half made, tried tops in 64 further arrangements of the spectators, and refined the lowest. DFT tried 2 of its lowest paths, and a lower one may exist. Moves between sites, of the spectators too, are taken to be faster than the step.", "known_errors": ["Against 15 barriers of small molecules on Ru, Rh, Ir and NiAl, derived from measurements (three are those of functionals that match molecular beams, one of them RPBE), the mean absolute error was 0.41 eV (46% of the mean size) in rev-vdW-DF2, 0.50 (55%) in r²SCAN+rVV10, 0.35 (39%) in optB88-vdW and 0.16 (18%) in RPBE. On average rev-vdW-DF2 put the 7 from the gas 0.56 eV (77%) too low, the 5 splittings on the surface 0.29 eV (31%) too low and the 3 recombinations 0.28 eV (22%) too high. In rev-vdW-DF2, 29 differences between them of over 0.2 eV (0.87 on average) were 58% off, and 86% had the right sign. So rev-vdW-DF2 missed our pass mark (0.2 eV and 25%, with differences under 50% off and 85% right in sign). RPBE met it. Trends between faces are barely tested. No measured case had a halogen, a precursor or a large ligand, or was on Mo or a silicide.", "That check is of clean faces. Among spectators only two values were checked, water's binding among O on Ru and CO's barrier to burning among O on Rh (with 0.44 of a layer, against the measured 0.5), and the mean absolute error was 0.18 eV (20% of the mean size) in rev-vdW-DF2, 0.33 (37%) in r²SCAN+rVV10, 0.18 (21%) in optB88-vdW and 0.27 (30%) in RPBE. These are too few for a pass.", "A lower arrangement may exist. A fragment that is no step's reactant has seldom had such a start.", "Of 161 random states and tops on covered faces, a search twice as long from another seed found one lower by over 0.1 eV for 29 (18%), by 1.12 eV at most, and only a higher one for 25. It found one for 1 of the 2 that had none.", "In 14 random cases with no spin in the narrower cells, VASP's r²SCAN+rVV10 gave the saddles' heights over their two ends within 0.008 eV of this program's on average (1.0% of their mean size), and 0.04 eV at worst."], "outcome": "The top is a saddle that was converged on DFT's forces, with a negative curvature along its mode. DFT relaxations from its two sides gave the structures before and after it. Those could stop at 0.05 eV/Å, so either may be a shelf and no true minimum.", "top_above_the_reactants_eV": {"covered": {"rev-vdW-DF2": 2.64, "r²SCAN+rVV10": 2.56, "optB88-vdW": 2.73, "RPBE": 2.98, "range": "0.42 eV, 15% of their mean size (0.17 eV without RPBE)"}, "clean": {"rev-vdW-DF2": 1.37, "r²SCAN+rVV10": 1.38, "optB88-vdW": 1.42, "RPBE": 1.52}}, "top_above_the_free_molecule_eV": {"covered": {"rev-vdW-DF2": 0.29, "r²SCAN+rVV10": 0.09, "optB88-vdW": 0.36, "RPBE": 1.41, "range": "1.32 eV, 246% of their mean size (0.27 eV without RPBE)", "signs": "agree"}, "clean": {"rev-vdW-DF2": 0.23, "r²SCAN+rVV10": 0.12, "optB88-vdW": 0.29, "RPBE": 0.93}}, "top_above_the_products_eV": {"covered": {"rev-vdW-DF2": 0.45, "r²SCAN+rVV10": 0.54, "optB88-vdW": 0.43, "RPBE": 0.39, "range": "0.15 eV, 33% of their mean size (0.11 eV without RPBE)"}, "clean": {"rev-vdW-DF2": 1.23, "r²SCAN+rVV10": 1.33, "optB88-vdW": 1.24, "RPBE": 1.22}}, "reaction_energy_eV": {"covered": {"rev-vdW-DF2": 2.19, "r²SCAN+rVV10": 2.02, "optB88-vdW": 2.3, "RPBE": 2.58, "range": "0.56 eV, 25% of their mean size (0.28 eV without RPBE)", "signs": "agree"}, "clean": {"rev-vdW-DF2": 0.13, "r²SCAN+rVV10": 0.05, "optB88-vdW": 0.19, "RPBE": 0.29}}, "rise_of_the_top_from_the_clean_face_eV": {"rev-vdW-DF2": 0.06, "r²SCAN+rVV10": -0.03, "optB88-vdW": 0.06, "RPBE": 0.48, "range": "0.51 eV, 324% of their mean size (0.09 eV without RPBE)", "signs": "too near zero to tell"}, "rates": {"about": "By transition-state theory, at kT/h over the highest in free energy of the top and the two sides, with no tunnelling, diffusion or count of equivalent paths. Where two fragments meet, a constant is per site, and is to be multiplied by both coverages. The adsorbate's atoms vibrate harmonically on a rigid slab, with imaginary modes and those under 50 cm⁻¹ raised to that, which understates the entropy of what is loosely bound. They leave out the layer's own vibrations and the entropy of its arrangements.", "°C": [200, 300, 400], "forward": {"rev-vdW-DF2_zero_point_change_to_the_top_eV": -0.19, "rev-vdW-DF2_prefactor_over_the_top_at_300_°C_per_s": "5.2e+12", "log10_rate_constant_per_s": {"rev-vdW-DF2": [-13.4, -8.8, -5.6], "r²SCAN+rVV10": [-12.6, -8.1, -5.0], "optB88-vdW": [-14.4, -9.6, -6.2], "RPBE": [-17.0, -11.8, -8.1], "range": [4.4, 3.7, 3.1], "range_without_RPBE": [1.8, 1.5, 1.2]}}, "backward": {"rev-vdW-DF2_zero_point_change_to_the_top_eV": -0.04, "rev-vdW-DF2_prefactor_over_the_top_at_300_°C_per_s": "1.7e+13", "log10_rate_constant_per_s": {"rev-vdW-DF2": [8.8, 9.7, 10.2], "r²SCAN+rVV10": [7.8, 8.8, 9.5], "optB88-vdW": [9.0, 9.8, 10.4], "RPBE": [9.4, 10.1, 10.7], "range": [1.6, 1.3, 1.2], "range_without_RPBE": [1.2, 1.0, 0.9]}}, "from_the_gas": {"about": "Of an ideal gas that is trapped at every collision, and then either leaves or takes this step, on 15 sites a nm². It assumes a free way to where the path begins, which may be a ready hole in the layer, so the real chance may be orders of magnitude lower.", "collisions_per_site_and_s_at_10_Pa": [20000.0, 18000.0, 16000.0], "log10_chance_per_collision_if_the_way_in_is_free": {"rev-vdW-DF2": [-6.3, -5.9, -5.5], "r²SCAN+rVV10": [-4.2, -4.1, -4.0], "optB88-vdW": [-7.1, -6.5, -6.0], "RPBE": [-18.2, -15.7, -13.9], "range": [14.0, 11.6, 9.9], "range_without_RPBE": [2.9, 2.4, 2.0]}}}, "in_rev-vdW-DF2": {"apart": {"NH3*": "N to 1 Rh", "H*": "H to 3 Rh", "NH2*": "N to 2 Rh"}, "along_the_path": {"before": {"eV_against_the_top_on_the_structures_mesh": -2.59, "parting_N1–H2_Å": 1.03, "bonded": "N to 1 Rh"}, "top": {"eV_against_the_top_on_the_structures_mesh": 0.0, "parting_N1–H2_Å": 1.54, "bonded": "N to 2 Rh; H to 1 Rh"}, "after": {"eV_against_the_top_on_the_structures_mesh": -0.44, "parting_N1–H2_Å": 2.6, "bonded": "N to 2 Rh; H to 2 Rh"}}, "at_the_top": {"bonds_to_the_slab_Å": {"N1–Rh(s)": [2.03, 2.1], "H2–Rh(s)": [1.63]}, "own_bonds_Å": {"N1–H3": 1.04, "N1–H4": 1.04}, "bader_charge_e": 0.26, "bader_charges_e": {"N1": -0.93, "H2": 0.2, "H3": 0.5, "H4": 0.5}, "work_function_eV": {"the_layer_alone": 8.14, "with_it": 7.45}, "wavenumbers_cm-1": "988i 331 336 377 559 863 1039 1075 1391 1825 3014 3124", "to_the_nearest_spectators_Å": ["H3–F(l) 1.70", "H4–F(l) 1.71", "H2–F(l) 2.41"], "structure_Å": "N1 0.00 0.00 1.68; H2 -0.68 1.38 1.66; H3 -0.72 -0.54 2.20; H4 0.83 0.35 2.21; Rh(s) 0.68 -1.19 0.09; Rh(s) -0.59 1.08 0.06; F(l) -1.95 -1.67 1.87; F(l) 2.21 1.29 1.86; F(l) 0.53 3.45 1.86"}}, "doubts": ["The barrier to getting through the layer from the gas has no estimate here, and may be what limits this step."], "run_times": ["a search for a fragment's layers with the learned potential PET-MAD (88 atoms): 1,709 s on 16 vCPUs (AMD EPYC).", "anneals by molecular dynamics, and relaxations with a learned potential, and not DFT (76 atoms): 104 s on one shared H100.", "relaxations with a learned potential, and not DFT (76 atoms): 2 s on one shared H100.", "rev-vdW-DF2 relaxation of a slab in our DFT code, 4 runs (76 atoms): 58 to 104 s each on 16 vCPUs (AMD EPYC).", "rev-vdW-DF2 single point on a slab in our DFT code, with a search for lower electronic states, 3 runs (76 to 80 atoms): 21 to 1,033 s each on 16 vCPUs (AMD EPYC, Intel Xeon).", "a search for a fragment's poses with the learned potential PET-MAD (68 atoms): 59 s on 16 vCPUs (AMD EPYC).", "a search for a step's saddles with the learned potential PET-MAD, 2 runs (68 to 80 atoms): 921 to 1,914 s each on 16 vCPUs (AMD EPYC).", "a search for a fragment's poses among spectators with the learned potential PET-MAD (80 atoms): 541 s on 16 vCPUs (Intel Xeon).", "rev-vdW-DF2 search for a saddle and its ends in our DFT code, with the learned potential PET-MAD choosing the steps (80 atoms): 2,258 s on 16 vCPUs (Intel Xeon).", "r²SCAN+rVV10 single point on a slab in our DFT code, with a search for lower electronic states, 2 runs (76 to 80 atoms): 120 to 162 s each on 16 vCPUs (AMD EPYC).", "optB88-vdW single point on a slab in our DFT code, with a search for lower electronic states, 2 runs (76 to 80 atoms): 36 to 42 s each on 16 vCPUs (AMD EPYC).", "RPBE single point on a slab in our DFT code, with a search for lower electronic states, 2 runs (76 to 80 atoms): 34 to 35 s each on 16 vCPUs (AMD EPYC).", "rev-vdW-DF2 force constants of an adsorbate by finite differences in our DFT code (80 atoms): 884 s on 16 vCPUs (Intel Xeon)."]}